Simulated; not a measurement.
{"formula": "Zr5Sn3B", "space_group": "P6_3/mcm", "property": "orbital make-up of the electronic states", "method": {"name": "r²SCAN, with Löwdin's projections of the states", "program": "our DFT code", "known_error": "In our tests on 61 crystals, our DFT code and VASP agreed within 0.05 eV on a centre and 1 point on a share nine times in ten, but another choice of orbitals often changes a share by 10 to 60% of itself, and typically moves a centre by 0.1 eV, or by 0.3 for an early metal's d and 0.7 for a metal's p."}, "notes": ["Our DFT code projects the states on free atoms' orbitals, made orthogonal by Löwdin's method, and our own script averages over energy, so counts and shares are approximate.", "A shell's centre is the mean energy of the middle 80% of its filled states, over all its element's atoms, and its marks are the means around their 10% and 90% points. Its count includes its share of the bonds, so a formally empty shell has one too.", "Energies are from the Fermi level, and states are counted down to −17 eV. A shell may have gaps between its marks, so its centre is a mean and needn't be a level. Weight in a distant band can pull a mark far out, and the centre too.", "Densities of states are of both spins, and are converged to about 5%, except beside narrow peaks and in dips. Those at the Fermi level are averaged over about 0.1 eV, so beside a steep edge they take in its tail.", "The rest of the states lies in shells that aren't named, such as most elements' outer s, or in no orbital, as between the atoms. Most metals' empty p shells aren't projected on, so their neighbours' counts and shares take in part of that weight.", "These states are calculated without spin–orbit coupling, which would split Sn 5p."], "structure": {"cell": {"a": 8.552, "c": 5.829}, "sites": [["Zr", "4d", "1/3", "2/3", 0], ["Zr", "6g", 0.2295, 0, 0.25], ["Sn", "6g", 0.6013, 0, 0.25], ["B", "2b", 0, 0, 0]], "relaxed_in": "r²SCAN", "starting_structure": "a calculated one from the Materials Project"}, "values": {"filled_shells": {"Zr 4d": {"electrons_per_atom": 3.1, "centre_eV": -1.87, "lower_mark_eV": -5.5, "upper_mark_eV": -0.3}, "Sn 5s": {"electrons_per_atom": 1.3, "centre_eV": -7.81, "lower_mark_eV": -9.0, "upper_mark_eV": -5.1}, "Sn 5p": {"electrons_per_atom": 3.0, "centre_eV": -2.6, "lower_mark_eV": -4.8, "upper_mark_eV": -1.1}, "B 2p": {"electrons_per_atom": 2.4, "centre_eV": -2.24, "lower_mark_eV": -4.3, "upper_mark_eV": -0.9}}, "states_at_the_fermi_level_per_eV_per_atom": 0.54, "mean_states_per_eV_per_atom_in_ranges_from_the_fermi_level": {"−1.5 to 0 eV": 0.67, "−0.3 to 0 eV": 0.61, "0 to 0.3 eV": 0.6, "0 to 1.5 eV": 0.48}, "shares_at_the_fermi_level_percent": {"Zr 4d": 83, "Sn 5p": 7, "B 2p": 4, "the rest": 5}, "states_at_the_fermi_level_per_eV_per_atom_of_its_element": {"Zr 4d": 0.81, "Sn 5s": 0.004, "Sn 5p": 0.11, "B 2p": 0.2}}, "ground_state": {"method": "r²SCAN", "program": "our DFT code", "energy_above_hull_meV_per_atom": 0, "magnetic_order": "none"}, "notes_on_the_results": {"notes": ["Within 1.5 eV of the Fermi level the density of states, per eV and atom and averaged over about 0.1 eV, is highest (1.11) at −1.05 eV. It stays above half of that from −1.23 to −0.73 eV. Within 1.5 eV of the Fermi level it is lowest (0.23) at +0.75 eV."]}, "run_times": {"this_property": ["Our DFT code, r²SCAN single point with density of states (18 atoms, 150 k-points, 891-point k-mesh for the density of states): 19 s on 16 vCPUs (AMD EPYC)."]}}